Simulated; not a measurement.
{"formula": "La5Y", "space_group": "P4/mmm", "property": "magnetic ground state among collinear orders", "method": {"name": "r²SCAN", "program": "dft", "known_error": "On metals with no moment on V to Ni or in an f shell in our tests, it told rightly whether a magnet has a net moment or is an antiferromagnet in 4 of 7, gave moments to 7 of 18 that have no magnetic order, and made weak magnets' moments several times too large. Its competing phases and elements may have used any of our builds. Put on one zero, their energies agreed within 0.13 meV per atom in nine of ten, but about one magnetic run in fifty ended in another state."}, "notes": ["The moments are spins alone, and a site's is that within a sphere whose radius is about 0.4 of its atom's shortest bond.", "A label such as La2 counts that element's sites, in the structure's order.", "r²SCAN can give a metal moments that are too large, or that the real one lacks, and can choose the wrong order."], "caution": "Some of these results are doubtful; see the notes after them.", "structure": {"cell": {"a": 3.77, "c": 15.917}, "sites": [["La", "1a", 0, 0, 0], ["La", "2g", 0, 0, 0.3347], ["La", "2h", 0.5, 0.5, 0.1687], ["Y", "1d", 0.5, 0.5, 0.5]], "relaxed_in": "r²SCAN", "starting_structure": "a calculated one from the Alexandria database"}, "values": {"magnetic_order": "antiferromagnetic", "kind_of_order_is_decided_in_this_method": true, "net_moment_μB_per_formula_unit": 0.0, "site_moments_μB": {"La2": [0.16, -0.16], "La3": [0.05, -0.05], "Y": [0.63, -0.63]}, "list_of_orders": [{"order": "the ground state's order", "energy_meV_per_magnetic_atom": -146}, {"order": "another order (0.6 μB on La and no moment on Y)", "energy_meV_per_magnetic_atom": -50}, {"order": "spins opposed in half of the La1–La1 pairs at 3.78 Å (0.2 μB on La and 0.3 μB on Y)", "energy_meV_per_magnetic_atom": -25}, {"order": "parallel spins (0.5 μB on La)", "energy_meV_per_magnetic_atom": 0}]}, "ground_state": {"method": "r²SCAN", "program": "dft", "energy_above_hull_meV_per_atom": 0}, "notes_on_the_results": {"notes": ["By their coarse meshes of k-points, the list's energies can be several meV off.", "Spins are parallel out to 15.55 Å, and opposed in all of the Y–Y pairs at 15.92 Å and in none at 16.00 Å. The spins form alternating (001) layers, 15.9 Å apart.", "This is the lowest state found from eight collinear starts. The list's distances and energies, per Y, are from rougher runs with fewer k-points, on the structure relaxed from parallel spins. With the two compared states relaxed and with the full k-points, this state lies 150 meV per Y below parallel spins. The list leaves out further states, from −139 up."]}}